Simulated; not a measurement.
{"property": "adsorption energy", "adsorbate": "Hf(NEt2)4", "adsorbate_name": "tetrakis(diethylamido)hafnium", "adsorbate_formula": "C16H40HfN4", "surface": "dried amorphous SiO₂, with strained, exposed Si and 1.4 free OH per nm²", "series": ["Adsorption of compounds of Hf on dried amorphous SiO₂, with strained, exposed Si and 1.4 free OH per nm², changing the ligands", "Adsorption of Hf(NEt2)4 on amorphous SiO₂, changing how the surface is ended"], "definition": "The energy of the slab with one adsorbate, less those of the relaxed clean slab and the free adsorbate, so that a negative one means binding. It has no zero-point, thermal or spin–orbit term.", "method": "Plane-wave PAW DFT in our DFT code, with a dipole correction and Gaussian smearing of 0.01 eV, extrapolated to none. r²SCAN+rVV10 relaxed the slabs at a cutoff of 570 eV with the Γ point. rev-vdW-DF2, RPBE-D3, HSE06-D3 and ωB97M-V are self-consistent single points on those structures, at 510 eV (570 for ωB97M-V). D3 is the dftd3 library's, with zero damping for RPBE and Becke–Johnson damping for HSE06. VASP 6.6.1 repeated the main single points at 600 eV, from two starts of the spins and with a free moment. The free adsorbate is in a box, at Γ, relaxed from a conformer that the learned potential OrbMol chose. Our DFT code's cutoffs are the middle of a smooth edge, and its single points have its search for lower electronic states. The slab's runs have no spin, and that with the adsorbate was tested for a magnetic state.", "slab": "The slab was cut from a glass that the learned potential PET-MAD-S 1.6 quenched from the melt, and that r²SCAN+rVV10 relaxed to zero stress. Its lower part is held, and the cut bonds there are capped with H or OH. That potential chose which silanols to condense, and annealed the top, and r²SCAN+rVV10 then chose among several forms. The cell holds 2 copies of that patch, and the counts and areas in its description are for one. Its cell has 116 O, 58 Si and 16 H, and one adsorbate on one side, which is 0.34 per nm².", "search": "The learned potential PET-MAD with D3 and another learned potential proposed poses from 240 starts and 48 further moves. DFT took a few steps in 13 trials, and went on to relax 4. The search was for the whole molecule, and didn't look for its reactions, whose products may lie much lower. Starts were put in contact, so a barrier may lie between the gas and a structure here.", "known_errors": "Against 14 measured energies of small molecules on hydroxylated silica, r²SCAN+rVV10 failed our check. It missed them by 0.51 eV on average (95% of their mean), mostly binding too strongly, and changes between like cases by 0.30 eV (326%). The other methods' errors in the energies were 83% in rev-vdW-DF2, 78% in RPBE-D3, 101% in HSE06-D3 and 93% in ωB97M-V. All but one of those cases set a powder against the best site of a small patch of glass, which has deep hollows and strained Si. They leave out additions across a Si–O bond, by a rule made after the first results. On quartz, the one crystal, r²SCAN+rVV10's error was 5%. None of those adsorbates had Hf. In 76 adsorptions of molecules on silicon and, less often, its oxide and nitride, mostly weak ones, the mean differences from our values corrected to CCSD(T) were 8% (0.05 eV) for r²SCAN+rVV10, 10% for rev-vdW-DF2, 12% for ωB97M-V, 15% for RPBE-D3 and 17% for HSE06-D3. In 70 random cases, two searches that were at least as thorough as this one differed by over 0.05 eV in five (by up to 1.2 eV, or about 50%), and in a sixth only one of them found a minimum with the molecule whole. So a lower structure is missed in a few per cent or more. In 25 cases, 1.3 to 2 times the area moved the energy by 0.02 eV on average (1%), and 0.19 at most. In 27 cases on nine crystalline faces, a slab half as thick again moved it by 0.01 eV on average (1%) and 0.08 at most, but on rutile TiO₂(110) the thickness moved it by up to 0.3 eV (12%). ", "notes": ["This is one patch of 1.5 nm² of one glass, whose sites differ from each other and from other patches'. It has strained small rings, and hollows about 5 Å deep. Its two silanols are a vicinal pair, with no hydrogen bond. One top Si is strongly flattened, and may be unusually reactive.", "The energies here count from a higher, metastable form."], "lower_product_from_another_start": {"about": "So in r²SCAN+rVV10 the whole adsorbate is at best metastable. The barrier to this wasn't calculated and may be high, and other products may lie lower.", "binding": "It has become C16H41HfN4 (with H from the slab, bonded to the surface's O). Within the slab 1 O–H bond opened.", "energy_from_the_same_zero_eV": {"r²SCAN+rVV10": -2.5, "rev-vdW-DF2": -2.25, "RPBE-D3": -2.33, "HSE06-D3": -2.54, "ωB97M-V": -2.67}}, "in_r²SCAN+rVV10": {"geometry": {"about": "A bond here is a distance within 0.4 Å of the sum of two covalent radii, or 0.3 Å with H.", "binding": "1 of its N is bonded to 1 Si of the surface.", "bonds_to_the_surface": {"adsorbate N (which had bonds to 2 C and 1 Hf) to surface Si (which had bonds to 4 O)": {"ang": [1.89], "bond_index_ICOBI": [0.62]}}, "height_of_its_lowest_C_over_the_outermost_O_ang": 0.36, "its_most_changed_bonds_free_and_adsorbed_ang": {"Hf–N": [[2.04, 2.395], [2.041, 2.009], [2.051, 2.019], [2.036, 2.041]], "C–N": [[1.447, 1.499], [1.455, 1.492], [1.456, 1.467], [1.461, 1.467]], "C–H": [[1.107, 1.089], [1.101, 1.09], [1.103, 1.112], [1.104, 1.096]]}, "angles_free_and_adsorbed_deg": {"at its bonded N": [[107.1, 113.5, 139.2], [90.8, 91.6, 109.4]]}, "largest_move_in_the_slab_but_for_H_ang": {"O": 0.59}, "shortest_distance_to_its_periodic_images_ang": 9.1}, "parts_of_the_energy_eV": {"straining_the_slab": 1.83, "straining_the_adsorbate": 1.57, "joining_the_two_in_those_shapes": -5.04}, "rVV10's_term_within_the_whole_eV": -0.9, "bader_charges_e": {"net_on_the_adsorbate's_atoms": 0.1, "at_its_closest_bonds_before_and_after": {"adsorbate N (which had bonds to 2 C and 1 Hf)": [-1.27, -1.41], "surface Si (which had bonds to 4 O)": [3.31, 3.31]}}, "dipole_of_the_free_adsorbate_debye": 0.57, "shift_of_the_vacuum_level_on_adsorption_eV": -0.77, "other_relaxed_structures": [{"binding": "Its Hf is bonded to 1 O of the surface; 1 of its N is bonded to 1 Si of the surface. It accepts 1 hydrogen bond.", "closest_bonds": ["adsorbate Hf (which had bonds to 4 N) to surface O (which had bonds to 2 Si), 2.40 Å", "adsorbate N (which had bonds to 2 C and 1 Hf) to surface Si (which had bonds to 4 O), 1.88 Å"], "energy_from_the_same_zero_eV": -1.56}, {"binding": "No atom of it is within bonding distance of the surface. It accepts 1 hydrogen bond.", "energy_from_the_same_zero_eV": -1.25}], "structure": {"about": "In Å, from the slab's nearest atom, with z along the outward normal.", "cell_ang": [[16.904, 0.0, 0.0], [-0.008, 17.164, 0.0], [0.0, 0.0, 34.0]], "adsorbate": ["Hf -0.54 -1.77 3.52", "C 2.21 -4.70 3.53", "C 0.83 -4.52 2.89", "N -0.10 -3.72 3.66", "C -0.79 -4.50 4.70", "C -1.95 -5.34 4.16", "H 2.72 -3.75 3.65", "H 2.13 -5.16 4.51", "H 2.83 -5.35 2.91", "H 0.97 -4.06 1.90", "H 0.40 -5.51 2.70", "H -0.06 -5.15 5.20", "H -1.16 -3.81 5.46", "H -2.42 -5.89 4.98", "H -2.70 -4.69 3.70", "H -1.62 -6.06 3.42", "C 0.68 -2.44 7.51", "C 1.18 -2.11 6.10", "N 0.28 -1.27 5.32", "C -0.06 -0.02 6.01", "C 1.13 0.90 6.32", "H 1.33 -3.20 7.95", "H -0.33 -2.84 7.47", "H 0.69 -1.58 8.17", "H 2.17 -1.64 6.18", "H 1.33 -3.03 5.55", "H -0.56 -0.25 6.96", "H -0.79 0.52 5.42", "H 1.68 1.16 5.42", "H 1.82 0.43 7.01", "H 0.77 1.82 6.77", "C 3.02 -0.76 1.55", "C 1.65 -1.41 1.75", "N 0.47 -0.49 1.76", "C 0.73 0.66 2.68", "C -0.54 1.40 3.06", "H 3.77 -1.54 1.44", "H 3.00 -0.16 0.65", "H 3.29 -0.16 2.42", "H 1.71 -1.95 2.72", "H 1.48 -2.15 0.97", "H 1.45 1.35 2.25", "H 1.20 0.24 3.59", "H -1.34 0.74 3.41", "H -0.32 2.11 3.86", "H -0.94 1.95 2.22", "C -2.59 -2.12 1.67", "C -3.40 -1.91 2.94", "N -2.49 -1.66 4.05", "C -3.16 -1.41 5.32", "C -4.01 -2.57 5.82", "H -2.02 -1.23 1.41", "H -3.21 -2.31 0.80", "H -1.92 -3.00 1.75", "H -4.09 -1.07 2.81", "H -4.02 -2.80 3.12", "H -3.79 -0.52 5.22", "H -2.39 -1.19 6.06", "H -4.42 -2.32 6.81", "H -3.42 -3.48 5.92", "H -4.86 -2.78 5.16"], "nearest_atoms_of_the_slab": ["Si 0.00 0.00 0.00", "H 4.45 1.01 1.36", "O -1.68 0.52 0.07", "O 0.52 1.62 0.24", "O -1.54 3.14 0.31", "O 1.36 -0.10 -1.05", "O -0.35 -1.66 -0.47", "O 1.54 -5.90 0.33", "O -5.67 -2.68 0.97", "H -5.66 -1.91 0.40", "O -1.41 -5.41 0.83", "Si 0.11 3.14 0.00", "O 5.31 1.43 1.38", "O -4.23 -4.88 0.59", "Si -0.06 -5.67 -0.12", "O -3.21 -7.18 1.37", "Si -2.54 1.91 -0.19", "Si 0.12 -2.79 -1.55", "O 1.69 -2.72 -2.02", "O 1.37 3.97 0.68", "Si -5.63 -4.12 0.21", "O -0.04 -4.32 -1.01", "O 4.36 -6.44 0.37", "Si -2.95 -5.89 0.42", "O 3.49 0.11 -2.62", "Si 1.90 0.43 -2.46", "Si 2.97 -6.07 -0.49", "H -4.11 -7.49 1.45"]}}, "orbital_levels_from_the_vacuum_eV": {"about": "A thin slab's edges differ from a thick crystal's, and may be those of either face. An empty level within 1.2 eV of the vacuum is left out.", "r²SCAN+rVV10": {"clean_slab_over_the_whole_zone": {"highest_filled": -8.0, "lowest_empty": -2.19}, "free_adsorbate": {"highest_filled": -4.54}, "with_the_adsorbate_on_the_mesh": {"highest_filled": -5.01, "lowest_empty": -1.51, "shares_of_those_on_the_adsorbate": [1.0, 0.05]}}, "HSE06": {"clean_slab_over_the_whole_zone": {"highest_filled": -8.93, "lowest_empty": -2.01}, "free_adsorbate": {"highest_filled": -5.16}, "with_the_adsorbate_on_the_mesh": {"highest_filled": -5.61, "lowest_empty": -1.34, "shares_of_those_on_the_adsorbate": [1.0, 0.06]}}}, "runs_below": "They are those on the slab with its adsorbate, and any that ran out of memory. The references' had like inputs, and are left out with their warnings. The first steps were stopped after six on purpose, which our DFT code can call a failure.", "run_times": ["relaxations with a learned potential, and not DFT (251 atoms): 101 s on one shared H100.", "search for poses with the learned potential PET-MAD-S 1.6.0 and D3 (251 atoms): 4,772 s on 16 vCPUs (AMD EPYC).", "run in our DFT code that needed more memory, 13 runs: 33 to 87 s each on 8 vCPUs (AMD EPYC, Intel Xeon).", "r²SCAN+rVV10 first steps from several poses in our DFT code, 4 runs (251 atoms): 271 to 1,159 s each on 16 vCPUs (AMD EPYC, Intel Xeon).", "r²SCAN+rVV10 relaxation in our DFT code, 4 runs (251 atoms): 979 to 1,656 s each on 16 vCPUs (Intel Xeon).", "run in our DFT code that needed more memory, 7 runs: 237 to 1,465 s each on 16 vCPUs (AMD EPYC, Intel Xeon).", "r²SCAN+rVV10 single point in our DFT code, 4 runs (251 atoms): 202 to 279 s each on 32 vCPUs (AMD EPYC, Intel Xeon).", "rev-vdW-DF2 and RPBE single points in our DFT code, 2 runs (251 atoms): 63 to 238 s each on 16 vCPUs (AMD EPYC, Intel Xeon).", "HSE06 single point in our DFT code, 2 runs (251 atoms): 735 to 1,671 s each on 16 vCPUs (AMD EPYC, Intel Xeon).", "ωB97M-V single point in our DFT code, 2 runs (251 atoms): 1,624 to 1,852 s each on 32 vCPUs (AMD EPYC)."]}